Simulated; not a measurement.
{"formula": "AgCuCdSnSe4", "space_group": "I-4", "property": "lattice thermal conductivity", "of": {"temperature_K": 600}, "method": {"name": "the phonons' Boltzmann equation with three-phonon, four-phonon and isotope scattering but none by electrons, and wave-like tunnelling between branches, on forces from r²SCAN+rVV10", "program": "The DFT code, phono3py 4.13 and FourPhonon 1.3, with our own scripts for the force constants", "known_error": "In our tests near 300 K, some in PBEsol, crystals that were too anharmonic for this method or had imaginary modes came out at 0.3 to 4 times the measured value."}, "notes": ["Ag and Cu are ordered here on sites with like surroundings, over which a real sample may mix them at random. The conductivity is the ordered model's. Scattering by disorder is left out, so the disordered alloy's may be several times lower, above all where it mixes unlike masses.", "The supercells' electrons are smeared by 0.2 eV, which weakens any anomaly that comes from the Fermi surface.", "Wavevectors q are in the reciprocal axes of the conventional cell.", "The values leave out spin–orbit coupling.", "The remaining notes are on the crystal's structure and ground state.", "r²SCAN+rVV10 puts Cu's and Ag's filled d levels too high, so such a compound's gap is typically 0.6 to 1.1 eV too narrow, and can close."], "caution": "Some of these results are doubtful; see the notes after them.", "values": {"conductivity_W_per_m_K": null}, "structure": {"cell": {"a": 5.824, "c": 12.162}, "sites": [["Ag", "2a", 0, 0, 0], ["Cu", "2c", 0, 0.5, 0.25], ["Cd", "2b", 0, 0, 0.5], ["Sn", "2d", 0, 0.5, 0.75], ["Se", "8g", 0.2362, 0.2599, 0.1341]], "relaxed_in": "r²SCAN+rVV10", "starting_structure": "a calculated one from the Open Quantum Materials Database"}, "ground_state": {"method": "r²SCAN+rVV10", "program": "dft", "energy_above_hull_meV_per_atom": 24, "magnetic_order": "none"}, "notes_on_the_results": {"notes": ["The conductivity isn't settled, since in displacements as large as thermal motion's at 600 K the cubic forces are 33.8% of the harmonic ones, and we trust force constants of the lattice at rest only up to 30%. The fitted force constants give no imaginary phonon.", "Its phonons' widths are on average 11.7% of their frequencies, where we trust this perturbation theory only up to 8%. Without four-phonon scattering, whose calculated rates are unsure once they are so high, the mean width would be 6.8%. The solution itself came to 0.60 W/(m K), as a mean over directions. That and the figures below may be far off, and count as no values. In our tests, crystals that were too anharmonic mostly came out at 0.4 to 0.9 times their measured conductivities, but CuI at 4 times. The force constants were fitted to the forces in 178 randomly displaced supercells, without the long-range forces of Born charges, which need a gap.", "By direction, the solution came to 0.61 W/(m K) in the plane of a and b, and 0.58 along c.", "In r²SCAN+rVV10 the crystal has no gap, or one of under 0.1 eV. Heat that electrons carry, which is most of a good metal's, is left out, and so is their scattering of phonons. In our test, InAs, InSb and black phosphorus, whose calculated gaps are under 0.1 eV, came within 13% of their measured conductivities. Cu, TiC and θ-TaN came within 15% of the lattice's part in published calculations that have that scattering, but W was 4 times as high. Al was about 2 to 3.5 times as high as published even without it. TiN, HfN, TaC and NbC, which were checked for their high values, were 4 to 9 times as high as published lattice parts.", "The heat capacity is 1.59 MJ/(m³ K). In displacements as large as classical thermal motion's, the cubic forces are 34% of the harmonic ones. The strongest bonds set that figure, which says little of a loosely held atom. Over all the modes, most of which carry little heat, the phonons' widths are on average 11.7% of their frequencies, and would be 6.8% without four-phonon scattering. Four-phonon collisions make 46% of the scattering of those that carry the heat.", "Half of the heat is carried by phonons below 22 cm⁻¹, and nine tenths below 87, in a spectrum that reaches 229 and whose widest gap runs from 136 to 158. Half is carried by free paths of over 13 nm, in modes that hold 0.54% of the heat capacity. Half is carried by phonons that are faster than 1.6 km/s, and half by those that live longer than 6.5 ps. These medians follow whichever modes still carry the heat, so more scattering can raise them.", "By frequency, in steps of 20 cm⁻¹ from zero, the shares of the heat are 46, 22, 11, 8, 8 and 3%, with 2% above 120. By branch, counted from the lowest at each wavevector, the first 6 carry 28, 26, 15, 2, 2 and 4%, and the other 18 together 25%.", "These are the 8 modes with the largest shares of the heat on this mesh of 1,210 wavevectors, each with its number of equivalent wavevectors, its frequency, speed and lifetime, and their joint share: branch 3 at q = (0, 0, 1/5), ×2, 20 cm⁻¹, 3.6 km/s, 25 ps, 4.8%; branch 2 at q = (1/11, 0, 0), ×4, 11 cm⁻¹, 2.0 km/s, 44 ps, 4.7%; branch 3 at q = (1/11, 0, 0), ×4, 18 cm⁻¹, 3.4 km/s, 14 ps, 4.3%; branch 1 at q = (1/11, 0, 0), ×4, 9 cm⁻¹, 1.7 km/s, 44 ps, 3.7%; branch 1 at q = (1/11, 0, 1/5), ×8, 9 cm⁻¹, 1.2 km/s, 48 ps, 3.6%; branch 2 at q = (1/11, 0, 1/5), ×8, 14 cm⁻¹, 1.8 km/s, 20 ps, 3.0%; branch 1 at q = (1/11, 1/11, 0), ×4, 9 cm⁻¹, 1.2 km/s, 76 ps, 2.5%; branch 1 at q = (1/11, 1/11, 1/5), ×8, 13 cm⁻¹, 1.3 km/s, 30 ps, 2.3%. The modes nearest Γ also stand for the longer waves that the mesh misses, so their shares, and those of the lowest frequencies, depend on the mesh. The four-phonon rates are sampled at random, so the lifetime and share of a mode that is scattered mostly that way can be far off.", "It would be 89% higher without four-phonon scattering, the same with one isotope of each element, and the same by relaxation times, which treat every collision as resisting the flow. Tunnelling between modes gives 28% of it, or 0.17 W/(m K), which is left out of the shares of the heat above. Our own correction for the longest sound waves, which phono3py's mesh samples poorly, gives 11% of the conductivity. In grains of 100 nm, whose walls scatter every phonon, it is 0.51 W/(m K), or 85% as much. Of the heat in those grains, tunnelling aside, half is carried below 28 cm⁻¹ and nine tenths below 90, and the lowest three branches carry 60%. With the bulk crystal's tunnelling, the conductivity within such a grain is 0.53 W/(m K) along a, 0.53 along b and 0.48 along c. Tunnelling isn't calculated again for the mean values without four-phonon scattering, with one isotope of each element and in grains, but is held at 0.17 W/(m K).", "By the fitted force constants, the lowest optical mode at Γ is 36 cm⁻¹, moving the atoms mostly perpendicular to c, with 38% of its kinetic energy on Ag, 29% on Se and 19% on Cu; and the lowest mode of the waves that double the cell, at q = (1/2, 1/2, 0), is 27 cm⁻¹, moving the atoms mostly perpendicular to c, with 51% of its kinetic energy on Ag, 31% on Se and 14% on Cd. Under 40 cm⁻¹ the fit can be off by tens of cm⁻¹, and can hide a weak instability.", "At 600 K its phonons are strongly damped. Heat then also shifts their frequencies, which is left out, and can change the value by a third or more.", "A separate calculation of its harmonic spectrum, by frozen waves, found no imaginary mode at its own wavevectors."]}, "run_times": {"this_property": ["Drawing of randomly displaced supercells: 1 s on 4 vCPUs (Intel Xeon).", "r²SCAN+rVV10 single point, 182 runs: from 20 s (24 atoms, 40 k-points) to 2.2 min (40 atoms, 60 k-points) on 16 vCPUs (AMD EPYC), summing to 2.0 h.", "phono3py and FourPhonon, phonon Boltzmann transport with three-phonon scattering and randomly sampled four-phonon processes, after a fit of force constants to given forces (8 atoms, 1,210 three-phonon q-points): 2.3 min on 16 vCPUs (Intel Xeon).", "Together these used 32 vCPU-hours."]}}